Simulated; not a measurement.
{"formula": "Na2ScReO6", "space_group": "R-3", "property": "relaxed structure and formation energy", "method": {"name": "r²SCAN", "program": "dft", "known_error": "On oxides and halides in our tests, it missed measured formation enthalpies by 0.07 eV per atom and volumes by 1% on average. Its competing phases and elements may have used any of our builds. Put on one zero, their energies agreed within 0.13 meV per atom in nine of ten, but about one magnetic run in fifty ended in another state."}, "notes": ["A learned potential took the relaxation's first steps, and DFT finished it. No distortion of lower symmetry was looked for, except any that an order of spins or orbitals brings, so the crystal may be unstable against one.", "The values with spin–orbit coupling rest on a further run, with no atom moved. All the others leave it out.", "The hull is built from a list of measured and predicted phases of these elements, in the same method. Most of those were relaxed by a learned potential and then loosely by DFT, which in a few left the potential's cell as it was.", "In our tests the cohesive energies of 22 transition metals missed by 0.4 eV per atom on average, and a compound carries its elements' errors in proportion.", "Through its 9 O, Na shares faces with 1 Sc and 1 Re, edges with 6 Na, 3 Sc and 3 Re, and corners with 6 Na. Through its 6 O, Sc shares faces with 2 Na, edges with 6 Na, and corners with 6 Re. Through its 6 O, Re shares faces with 2 Na, edges with 6 Na, and corners with 6 Sc.", "The formation energy is relative to bcc Na, hcp Sc (ferromagnetic in r²SCAN, unlike the real metal; the moments lower that metal by about 40 meV per Sc atom), hcp Re and O₂ molecules.", "Our list of phases has no other structure of this formula, so none was compared.", "The gap in r²SCAN is typically 20 to 30% too narrow, by our tests."], "values": {"formation_energy_eV_per_atom": -2.4, "energy_above_hull_meV_per_atom": 35, "cohesive_energy_eV_per_atom": 5.48, "band_gap_eV": 1.98, "gap_is_direct": true, "least_direct_gap_eV": 1.98, "density_g_per_cm3": 5.29, "volume_Å3_per_atom": 11.7, "magnetic_order": "none", "formation_energy_with_spin_orbit_eV_per_atom": -2.394, "band_gap_with_spin_orbit_eV": 1.92, "least_direct_gap_with_spin_orbit_eV": 1.92, "dimensions_of_bonding": 3, "is_polar": false, "nearest_neighbours_Å": {"Re–O": 1.87, "Sc–O": 2.08, "Na–O": 2.37}, "neighbours": {"Na": "9 O (3 at 2.37, 3 at 2.73 and 3 at 2.82 Å) [3 more O at 3.12 Å]", "Sc": "6 O at 2.08 Å [ScO₆ octahedron]", "Re": "6 O at 1.87 Å [ReO₆ octahedron]", "O": "1 Re at 1.87 Å, 1 Sc at 2.08 Å (Re–O–Sc 158°) and 3 Na (1 at 2.37, 1 at 2.73 and 1 at 2.82 Å)"}, "shortest_distances_of_other_pairs_Å": {"Na–Re": 3.33, "Na–Sc": 3.35, "Na–Na": 3.84, "Sc–Re": 3.88}, "lowest_mixture_of_other_formulas": [{"formula": "NaReO4", "space_group": "I4_1/a", "share_of_atoms": 0.6, "formation_energy_eV_per_atom": -1.983, "structure_is_from": "the Materials Project"}, {"formula": "NaScO2", "space_group": "R-3m", "share_of_atoms": 0.4, "formation_energy_eV_per_atom": -3.114, "structure_is_from": "the Materials Project"}], "energy_above_that_mixture_meV_per_atom": 35}, "structure": {"cell": {"a": 5.482, "c": 13.49}, "sites": [["Na", "6c", 0, 0, 0.2528], ["Sc", "3a", 0, 0, 0], ["Re", "3b", 0, 0, 0.5], ["O", "18f", 0.0208, 0.4421, 0.2463]], "relaxed_in": "r²SCAN", "before_relaxation": {"source": "a calculated one from the Alexandria database", "space_group": "R-3", "cell": {"a": 5.55, "c": 13.688}, "sites": [["Na", "6c", 0, 0, 0.2522], ["Sc", "3a", 0, 0, 0], ["Re", "3b", 0, 0, 0.5], ["O", "18f", 0.0192, 0.4444, 0.2463]]}}, "notes_on_the_results": {"notes": ["No moments survive from a start with parallel spins.", "The band gap is direct, at the zone-boundary point k = (0, 0.5, 1). The valence bands are as high at a point near k = (0, 0.18, 0.12), to within 0.01 eV. Here k is in the reciprocal axes of the conventional cell."]}, "run_times": {"relaxation_and_ground_state": ["The learned potential PET-MAD, first guess at the structure, which DFT may not use (10 atoms): 22 s on 4 vCPUs (Intel Xeon).", "r²SCAN single point, 3 runs (10 atoms): from 6 s (4×4×4 k-mesh) to 10 s (7×7×7 k-mesh) on 4 vCPUs (Intel Xeon), summing to 25 s.", "r²SCAN relaxation (10 atoms, 98 k-points, 5 steps): 13 s on 4 vCPUs (Intel Xeon).", "r²SCAN single point with band energies, 3 runs (10 atoms, 98 k-points): from 6 s (bands at 19 k-points) to 9 s (bands at 89 k-points) on 4 vCPUs (Intel Xeon), summing to 22 s.", "r²SCAN+SOC single point with band energies (10 atoms, 4×4×4 k-mesh, bands at 8 k-points): 11 s on 4 vCPUs (Intel Xeon).", "Together these used 6.2 vCPU-minutes."]}}